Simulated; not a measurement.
{"formula": "ZnO", "space_group": "P6_3mc", "property": "point defect", "of": {"defect": "Fe on Zn's site"}, "method": {"name": "DD-RSH-CAM supercell at one k-point, with the atoms relaxed from where r²SCAN left them after a search in PBEsol, and corrected for its size", "program": "VASP 6.6.1, with our DFT code for the band gap and the permittivities, and pydefect 0.10.1 for the correction", "known_error": "Only four levels of V to Ni in semiconductors were checked, which were 0.5 eV from measured ones on average and up to 1.2; those tests had no relaxation in the hybrid. This method failed a later check on 3d metals on a host atom's site, though it would have passed without the cases in Ge. It missed 4 of 13 measured levels, and we allowed at most a fifth. With each missed one put at a band edge, it was off by 27% of the gap on average, and a guess of mid-gap by 28%. That leaves out 32 more, which it hadn't settled or hadn't been run for. Of the 8 in hosts other than Ge it missed 1, and was off by 19%, against that guess's 23%."}, "notes": ["Charges from +2 to −2 were calculated, in a supercell of 72 atoms whose images lie 9.7 Å apart. There, at one mean-value k-point, away from Γ, VASP relaxed 26 defect structures with PBEsol, and then, with r²SCAN, the best at each charge that the defect held. A relaxation stops, often at its first step in the second functional, once it is predicted to gain under 4 meV more in the first or 8 meV in the second, and that gain is counted. One that runs out of steps may have up to 50 meV left. The size correction (after Kumagai and Oba) uses a static permittivity of 8.8 to 9.7 by axis.", "VASP then relaxed the perfect cell and three of the defect's structures in DD-RSH-CAM, on the same lattice. The perfect cell's atoms moved by up to 0.01 Å, which gained 0.01 eV, and the defect's structures were given the same moves beforehand. The valence-band top is the perfect cell's highest level, moved by r²SCAN's step from its k-point to the true top, and the gap of 3.9 eV is DD-RSH-CAM's by our DFT code. DD-RSH-CAM's share of exact exchange falls from 100% at short range to 23% at long range, which is the inverse of the crystal's electronic permittivity, and is half way between at 0.3 Å.", "Where Fe has a partly filled d or f shell, its levels are less sure, since its starting structures and spins are r²SCAN's, and a hybrid too can misplace such a shell.", "An electron that might trap itself beside it wasn't sought. Only the nearest neighbours are listed, so longer bonds may be left out.", "The remaining notes are on the crystal's structure and ground state.", "The gap of an oxide of Zn, Cd, In or tetravalent Sn in r²SCAN is often half the real one."], "caution": "Some of these results are doubtful; see the notes after them.", "structure": {"cell": {"a": 3.235, "c": 5.212}, "sites": [["Zn", "2b", "1/3", "2/3", 0], ["O", "2b", "1/3", "2/3", 0.3795]], "relaxed_in": "r²SCAN", "starting_structure": "a measured one from the Crystallography Open Database"}, "values": {"stable_charges": null, "transition_levels": null}, "ground_state": {"method": "r²SCAN", "program": "our DFT code", "energy_above_hull_meV_per_atom": 0, "magnetic_order": "none"}, "notes_on_the_results": {"notes": ["The defect's levels aren't settled, since at a charge of 0 a run didn't finish or didn't settle. The study goes on without counting those runs of the defect, so none of the numbers below is settled. That leaves no calculated state at a charge of 0, though one there may be stable. It may lie far lower, so any formation energy below may be far too high, and any charge beyond those that were calculated is a guess.", "As the Fermi level rises through the gap, the defect's charge goes from +1 to 0. (+1/0) isn't settled: at a charge of 0, a state that holds its electron may be missing. It isn't known whether the defect can turn negative.", "Counting from the valence-band top, the study from r²SCAN's energies, in HSE06's gap of 2.5 eV, has (+1/0) not settled.", "At a charge of +1, with five unpaired electrons and 89% of the atoms' spin on one Fe, it has 4 O at 1.89 Å, where Zn had 4 O at 1.97 Å.", "In DD-RSH-CAM some of the charge is in a band at a charge of −2, so that state is left out.", "The defect's own relaxation in DD-RSH-CAM gained 0.16 eV at +2 and 0.02 eV at +1."]}, "run_times": {"this_property": ["Our DFT code, r²SCAN DFPT permittivity and Born charges with their ground state (4 atoms, 600 k-points, 600-point k-mesh for the density and further k-points of its own for the field's response): 21 s on 4 vCPUs (Intel Xeon).", "Our DFT code, RPA@r²SCAN dielectric matrix at one q-point with its ground state (4 atoms, 18 k-points, 424 empty bands, 150 eV screening cutoff): 4 s on 4 vCPUs (Intel Xeon).", "Our DFT code, DD-RSH-CAM single point (4 atoms, 405 k-points): 11 s on 16 vCPUs (Intel Xeon).", "Our DFT code, DD-RSH-CAM's screened stand-in single point with band energies (4 atoms, 405 k-points, bands at 1 k-point): 10 s on 16 vCPUs (Intel Xeon).", "Our DFT code, r²SCAN single point (4 atoms, 245 k-points): 4 s on 4 vCPUs (Intel Xeon Platinum 8488C).", "Our DFT code, HSE06 single point with band energies (4 atoms, 405 k-points, bands at 1 k-point): 16 s on 16 vCPUs (AMD EPYC).", "Our DFT code, r²SCAN single point with band energies (4 atoms, 486 k-points, bands at 4 k-points): 6 s on 4 vCPUs (Intel Xeon Platinum 8488C).", "Our DFT code, r²SCAN DFPT Γ-point phonons, permittivity and Born charges with their ground state (4 atoms, 600 k-points, 600-point k-mesh for the density and further k-points of its own for the field's response): 44 s on 4 vCPUs (Intel Xeon).", "pydefect, finite-size charge corrections, 30 runs: 2 to 3 s each on 4 vCPUs, summing to 72 s.", "Its runs, timed or not, include those on the perfect crystal, and the semilocal search for the defect's structures."]}}